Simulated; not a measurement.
{"formula": "NH4B5O6(OH)4·2H2O", "space_group": "Aea2", "property": "electric field gradients and quadrupole couplings", "method": {"name": "r²SCAN+rVV10", "program": "dft", "known_error": "In our tests on 74 crystals, 83 quadrupole couplings of various elements lay typically 10% from the measured ones, and within 25% four times in five, though small ones can be far off."}, "notes": ["The gradients are for atoms at rest. Vzz is the tensor's principal value of largest size. A coupling is the size of eQVzz/h, for the isotope's tabulated quadrupole moment Q (Stone, IAEA, INDC(NDS)-0833, 2021). A site's number counts its element's sites in the structure's order.", "Our tests had no ²H, and no ¹⁴N in a molecule. Where water or a CH₃, NH₃ or NH₄ group turns, a measured coupling is an average, and can be far smaller.", "The remaining notes are on the crystal's structure and ground state.", "In a crystal of molecules, the gap in r²SCAN+rVV10 was typically 35 to 45% narrower than by G₀W₀ in our tests."], "caution": "Some of these results are doubtful; see the notes after them.", "structure": {"cell": {"a": 11.253, "b": 10.88, "c": 8.966}, "sites": [["N", "4a", 0, 0, -0.0058], ["H", "8b", -0.0004, 0.2378, 0.2716], ["H", "8b", 0.0134, 0.1457, 0.6676], ["H", "8b", 0.0273, 0.4298, 0.4252], ["H", "8b", 0.0694, 0.0301, 0.0585], ["H", "8b", 0.1755, 0.3223, 0.2345], ["H", "8b", 0.2463, 0.1741, 0.6601], ["B", "4a", 0, 0, 0.4158], ["B", "8b", 0.1825, 0.3992, 0.8188], ["B", "8b", 0.2025, 0.0472, 0.5117], ["O", "8b", 0.0296, 0.3211, 0.2539], ["O", "8b", 0.0623, 0.4105, 0.8204], ["O", "8b", 0.0834, 0.0674, 0.5128], ["O", "8b", 0.2204, 0.1034, 0.1067], ["O", "8b", 0.2364, 0.3181, 0.7245], ["O", "8b", 0.2461, 0.4662, 0.4131]], "relaxed_in": "r²SCAN+rVV10", "starting_structure": "a measured one from the Crystallography Open Database"}, "values": {"sites": {"N": {"Vzz_1e21_V_per_m2": -0.28, "asymmetry": 0.35, "isotope": "14N", "quadrupole_coupling_size_MHz": 0.138, "highest_NQR_line_MHz": 0.116}, "H1": {"Vzz_1e21_V_per_m2": 3.42, "asymmetry": 0.12, "isotope": "2H", "quadrupole_coupling_size_MHz": 0.236, "highest_NQR_line_MHz": 0.184}, "H2": {"Vzz_1e21_V_per_m2": 3.38, "asymmetry": 0.12, "isotope": "2H", "quadrupole_coupling_size_MHz": 0.234, "highest_NQR_line_MHz": 0.182}, "H3": {"Vzz_1e21_V_per_m2": 2.87, "asymmetry": 0.03, "isotope": "2H", "quadrupole_coupling_size_MHz": 0.198, "highest_NQR_line_MHz": 0.15}, "H4": {"Vzz_1e21_V_per_m2": 2.98, "asymmetry": 0.01, "isotope": "2H", "quadrupole_coupling_size_MHz": 0.206, "highest_NQR_line_MHz": 0.155}, "H5": {"Vzz_1e21_V_per_m2": 2.75, "asymmetry": 0.1, "isotope": "2H", "quadrupole_coupling_size_MHz": 0.19, "highest_NQR_line_MHz": 0.147}, "H6": {"Vzz_1e21_V_per_m2": 3.34, "asymmetry": 0.1, "isotope": "2H", "quadrupole_coupling_size_MHz": 0.231, "highest_NQR_line_MHz": 0.178}, "B1": {"Vzz_1e21_V_per_m2": -0.25, "asymmetry": 0.04, "Vzz_axis": "at 53° to its shortest bond (to O)", "isotope": "11B", "quadrupole_coupling_size_MHz": 0.25, "highest_NQR_line_MHz": 0.125}, "B2": {"Vzz_1e21_V_per_m2": 2.55, "asymmetry": 0.2, "Vzz_axis": "at 89° to its shortest bond (to O)", "isotope": "11B", "quadrupole_coupling_size_MHz": 2.5, "highest_NQR_line_MHz": 1.26}, "B3": {"Vzz_1e21_V_per_m2": 2.54, "asymmetry": 0.17, "Vzz_axis": "at 89° to its shortest bond (to O)", "isotope": "11B", "quadrupole_coupling_size_MHz": 2.49, "highest_NQR_line_MHz": 1.25}, "O1": {"Vzz_1e21_V_per_m2": -12.7, "asymmetry": 0.84, "isotope": "17O", "quadrupole_coupling_size_MHz": 7.87, "highest_NQR_line_MHz": 2.14}, "O2": {"Vzz_1e21_V_per_m2": 8.17, "asymmetry": 0.24, "isotope": "17O", "quadrupole_coupling_size_MHz": 5.06, "highest_NQR_line_MHz": 1.5}, "O3": {"Vzz_1e21_V_per_m2": 8.1, "asymmetry": 0.17, "isotope": "17O", "quadrupole_coupling_size_MHz": 5.02, "highest_NQR_line_MHz": 1.5}, "O4": {"Vzz_1e21_V_per_m2": 9.85, "asymmetry": 0.48, "isotope": "17O", "quadrupole_coupling_size_MHz": 6.1, "highest_NQR_line_MHz": 1.76}, "O5": {"Vzz_1e21_V_per_m2": 9.37, "asymmetry": 0.46, "isotope": "17O", "quadrupole_coupling_size_MHz": 5.8, "highest_NQR_line_MHz": 1.68}, "O6": {"Vzz_1e21_V_per_m2": 7.73, "asymmetry": 0.34, "isotope": "17O", "quadrupole_coupling_size_MHz": 4.78, "highest_NQR_line_MHz": 1.4}}}, "ground_state": {"method": "r²SCAN+rVV10", "program": "dft", "energy_above_hull_meV_per_atom": 4, "magnetic_order": "none"}, "notes_on_the_results": {"notes": ["By Löwdin's projections, B1's p orbital along the axis of Vzz holds 0.56 electrons, and the two across it 0.57 each on average; B2's p orbital along the axis of Vzz holds 0.52 electrons, and the two across it 0.60 each on average; B3's p orbital along the axis of Vzz holds 0.52 electrons, and the two across it 0.60 each on average. These counts move charge from anions to cations, so they compare only between sites with like neighbours, and to about 0.03 electron. In our tests an imbalance of under 0.2 electron followed the gradient poorly.", "Where the asymmetry is near 1, Vzz's sign and axis say little."]}, "run_times": {"this_property": ["r²SCAN+rVV10 single point with electric field gradients (60 atoms, 96 k-points): 27 s on 16 vCPUs (Intel Xeon).", "r²SCAN+rVV10 single point (60 atoms, 96 k-points): 30 s on 16 vCPUs (AMD EPYC).", "Together these used 15 vCPU-minutes."]}}